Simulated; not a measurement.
{"fragment": "WCl", "formula": "WCl", "covered_by": "I*, 6 in the cell, or 4.8 a nm²", "face": "tetragonal WSi₂(112)", "about": "Part of a network of reactions for the thermal atomic layer deposition of WSi2 on itself. The slab was cut from the crystal at rev-vdW-DF2's lattice (a = 3.226, c = 7.858 Å), and is 8.4 Å thick, with its lowest 57% of atoms held and Si outermost. In rev-vdW-DF2 it had the lowest surface energy of 19 endings of 9 low-index faces that aren't polar, each in its smallest cell, at chemical potentials midway between those of the film's equilibria with its two neighbouring solids. In rev-vdW-DF2's tests of this slab with Cl, CO and an adatom, a finer k-mesh than the energies' moved an energy of adsorption by up to 0.005 eV (0.3%), a wider cell (where the site was the same) by 0.04 eV (2.4%), and more held layers by 0.09 eV (5.5%), where the percentages are of those energies' mean size. Its outer atoms shift off their symmetric places, in patterns that lie within 0.02 eV a cell of one another. The film is taken to be this form of the crystal, though it may grow in another, or be amorphous.", "method": "Plane-wave PAW DFT in our DFT code. rev-vdW-DF2 made the structures and vibrations, from starts that learned potentials proposed, and r²SCAN+rVV10, optB88-vdW and RPBE are single points on those structures. optB88-vdW is close kin to rev-vdW-DF2, so their agreement shows little. RPBE has no dispersion, so it binds large fragments too weakly, to the slab and to each other. A star marks what is adsorbed. Energies are electronic, with no zero-point energy unless they say so. PET-MAD ran with D3 dispersion. The slab is W24Si60, with its lowest 48 atoms held, in a cell of 1.24 nm² by 25 Å, with a dipole correction. Its k-mesh is 2×2 shifted for structures and 3×3 for energies, which are extrapolated from a Gaussian smearing of 0.2 eV. Each energy had a search for lower electronic states. rev-vdW-DF2's also tested for a magnet, and the other methods have spin only where it found one. In a bond or a structure the slab's atoms are marked (s) and the layer's (l), and z is from the slab's highest atom under the layer alone. Atoms count as bonded within 1.22 times the sum of their covalent radii plus 0.1 Å, and hollows of different stacking aren't told apart. Wavenumbers are with the slab held still, so by the reduced mass the stretch of a bond to one of its atoms is too low, by up to about half where that atom is much the lighter. The layer is held still too, so the stretch of a heavy atom's bond to one of its light atoms can be several times too low. The layer's copies are spectators, and whatever the equation names is added to them. Every structure has that same count, which stay whole on the slab but are arranged anew, and its energy is taken against the layer alone, as its own search arranged it, which needn't be the lowest way. What is added can squeeze the spectators into the rest of a small cell, which can cost more than on a wide face at this coverage. Only a metal atom that is added, bare or in a complex, may bond to spectators, and not if one of its ligands is their like. Any other bond to one counts as another species, and so as another step. Whether such a layer would form, or last at a process's temperature, isn't tested here.", "the_layer_alone_in_rev-vdW-DF2": {"copies_by_their_bonds": {"I to 1 Si": 6}}, "known_errors": ["Against 9 binding energies of H, O and small molecules on Ru, Rh and Ir, derived from measurements, the mean absolute error was 0.33 eV (29% of the mean size) in rev-vdW-DF2, 0.49 (43%) in r²SCAN+rVV10, 0.33 (29%) in optB88-vdW and 0.29 (25%) in RPBE. In rev-vdW-DF2, all of them were too strong. RPBE's error is mostly that of NH₃ and two alkanes, which it binds too weakly or not at all. In rev-vdW-DF2, 7 differences between them of over 0.2 eV (0.61 on average) were 25% off, and 100% had the right sign. So rev-vdW-DF2 missed our pass mark (0.2 eV and 25%, with differences under 50% off and 85% right in sign). Trends between faces are barely tested. No measured case had a halogen, a precursor or a large ligand, or was on Mo or a compound.", "In all 26 whole reactions that were checked against tabulated enthalpies (of metal halides, carbonyls and RuO₄), all four methods put the way from the gaseous precursor to the film too far uphill, by a mean 1.6 to 1.9 eV a molecule (47% to 57% of the mean size). Their spread doesn't show this error, and how it's shared among the steps is unknown.", "That check is of clean faces. Among spectators only two values were checked, water's binding among O on Ru and CO's barrier to burning among O on Rh (with 0.44 of a layer, against the measured 0.5), and the mean absolute error was 0.18 eV (20% of the mean size) in rev-vdW-DF2, 0.33 (37%) in r²SCAN+rVV10, 0.18 (21%) in optB88-vdW and 0.27 (30%) in RPBE. These are too few for a pass.", "A lower arrangement may exist. A fragment that is no step's reactant has seldom had such a start.", "Of 161 random states and tops on covered faces, a search twice as long from another seed found one lower by over 0.1 eV for 29 (18%), by 1.12 eV at most, and only a higher one for 25. It found one for 1 of the 2 that had none.", "In 14 random cases with no spin in the narrower cells, VASP's r²SCAN+rVV10 gave the saddles' heights over their two ends within 0.008 eV of this program's on average (1.0% of their mean size), and 0.04 eV at worst."], "search": "The learned potential PET-MAD relaxed 62 starts, and then 32 changes to the lowest. Some were set aside, as a spectator rose out of contact with the slab (5 starts); it broke up (1 start). Another learned potential relaxed the lowest again. DFT relaxed 5 of the proposed structures.", "reaction": "W(solid) + HCl(g) → WCl* + 0.5 H2(g)", "its_energy_eV": {"covered": {"rev-vdW-DF2": -0.32, "r²SCAN+rVV10": -0.38, "optB88-vdW": -0.33, "RPBE": 0.35, "range": "0.73 eV, 212% of their mean size (0.06 eV without RPBE)", "signs": "differ, but only by RPBE's"}, "clean": {"rev-vdW-DF2": -1.04, "r²SCAN+rVV10": -1.15, "optB88-vdW": -1.11, "RPBE": -0.97}}, "rise_from_the_clean_face_eV": {"rev-vdW-DF2": 0.73, "r²SCAN+rVV10": 0.77, "optB88-vdW": 0.78, "RPBE": 1.32, "range": "0.59 eV, 66% of their mean size (0.05 eV without RPBE)", "signs": "agree"}, "in_rev-vdW-DF2": {"bonded": "W to 5 Si and 2 W; W to a spectator's I", "bonded_on_the_clean_face": "W to 5 Si and 2 W", "bonds_to_the_slab_Å": {"W1–Si(s)": [2.51, 2.52, 2.56, 2.58, 2.6], "W1–W(s)": [3.18, 3.33]}, "own_bonds_Å": {"W1–Cl2": 2.32}, "bader_charge_e": 0.03, "bader_charges_e": {"W1": 0.57, "Cl2": -0.54}, "work_function_eV": {"the_layer_alone": 5.3, "with_it": 5.25}, "wavenumbers_cm-1": "86 122 128 146 164 334", "to_the_nearest_spectators_Å": ["W1–I(l) 2.93", "Cl2–I(l) 3.46", "Cl2–I(l) 3.65"], "structure_Å": "W1 0.00 0.00 0.68; Cl2 1.07 -0.39 2.70; Si(s) 0.06 -0.08 -1.90; W(s) -0.73 2.37 -1.32; W(s) 2.53 -0.84 -1.33; Si(s) 1.66 1.46 -0.51; Si(s) -1.58 -1.67 -0.54; Si(s) -2.33 0.76 -0.07; Si(s) 0.83 -2.30 0.04; I(l) -2.11 0.90 2.51; I(l) 1.95 -3.65 1.98; I(l) 4.56 0.65 2.47"}, "run_times": ["a search for a fragment's layers with the learned potential PET-MAD (102 atoms): 2,948 s on 16 vCPUs (AMD EPYC).", "anneals by molecular dynamics, and relaxations with a learned potential, and not DFT (90 atoms): 122 s on one shared H100.", "relaxations with a learned potential, and not DFT, 2 runs (90 to 92 atoms): 1 s each on one shared H100.", "rev-vdW-DF2 relaxation of a slab in our DFT code, 9 runs (90 to 92 atoms): 98 to 405 s each on 16 vCPUs (AMD EPYC, Intel Xeon).", "rev-vdW-DF2 single point on a slab in our DFT code, with a search for lower electronic states, 4 runs (90 to 92 atoms): 49 to 747 s each on 16 vCPUs (AMD EPYC, Intel Xeon).", "a search for a fragment's poses with the learned potential PET-MAD (86 atoms): 199 s on 16 vCPUs (AMD EPYC).", "a search for a fragment's poses among spectators with the learned potential PET-MAD (92 atoms): 286 s on 16 vCPUs (Intel Xeon).", "r²SCAN+rVV10 single point on a slab in our DFT code, with a search for lower electronic states, 2 runs (90 to 92 atoms): 123 to 179 s each on 16 vCPUs (AMD EPYC).", "optB88-vdW single point on a slab in our DFT code, with a search for lower electronic states, 2 runs (90 to 92 atoms): 37 to 52 s each on 16 vCPUs (AMD EPYC).", "RPBE single point on a slab in our DFT code, with a search for lower electronic states, 2 runs (90 to 92 atoms): 42 to 83 s each on 16 vCPUs (AMD EPYC, Intel Xeon).", "rev-vdW-DF2 force constants of an adsorbate by finite differences in our DFT code (92 atoms): 173 s on 16 vCPUs (AMD EPYC)."]}